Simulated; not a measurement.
{"series": "exchange with a surface group, as the reaction changes (crystal: GaN; face: (0001); cover of the other sites: H; at a surface Ga atom, with one top atom in four uncovered)", "what_changes": "the reaction", "about": "These values are gathered from the members' own records, and the series may have further members that aren't given here. A pair of members is compared in the methods that have both. The methods disagree on it if two put it in opposite orders, each by more than any stated margin, and it's otherwise too close to tell if one is within that margin. Signs are counted likewise. A percentage is null where the mean size is within the margin. Agreement between methods doesn't show that they're right.", "quantities": [{"quantity": "the barrier from the lowest earlier minimum on the surface to the saddle, in eV", "methods_and_checks": ["Plane-wave PAW DFT on slabs in the DFT code, with no zero-point terms. A learned potential proposed the structures, r²SCAN+rVV10 converged them, and any other method is a single point on those. This sort of step hasn't been checked against measurements. Where 17 of our saddles' energies from the gas were set against experiments, mostly for small molecules on silicon and metals, r²SCAN+rVV10 was off by 0.38 eV on average (70% of their mean size), and too low in 16. On the same structures the error was 0.30 eV (55%) in rev-vdW-DF2, 0.28 eV (51%) in RPBE. RPBE has no dispersion term, so can put a state that dispersion binds, as it does a large adsorbed molecule, far too high. The methods' agreement is therefore also counted without it."], "members": [{"member": "Al(CH₃)₃(g) + H* → Al(CH₃)₂* + CH₄(g)", "note": "Other bonds changed too, so its value isn't this step's."}, {"member": "AlCl₃(g) + H* → AlCl₂* + HCl(g)", "note": "Its own record lists a doubt. Its barrier is out of a deeper well, in which a ligand has passed to the surface.", "r²SCAN+rVV10": 1.34, "HSE06-D3(BJ)": 1.33, "rev-vdW-DF2": 1.19, "RPBE": 1.23, "ωB97M-V": 1.56}, {"member": "B(C₂H₅)₃(g) + H* → B(C₂H₅)₂* + C₂H₆(g)", "note": "Its value was withheld."}, {"member": "Ga(CH₃)₃(g) + H* → Ga(CH₃)₂* + CH₄(g)", "note": "Other bonds changed too, so its value isn't this step's."}, {"member": "GaCl₃(g) + H* → GaCl₂* + HCl(g)", "note": "Its own record lists a doubt.", "r²SCAN+rVV10": 1.62, "HSE06-D3(BJ)": 1.62, "rev-vdW-DF2": 1.49, "RPBE": 1.59, "ωB97M-V": 1.92}, {"member": "GeH₄(g) + H* → GeH₃* + H₂(g)", "r²SCAN+rVV10": 0.98, "HSE06-D3(BJ)": 1.01, "rev-vdW-DF2": 0.95, "RPBE": 1.08, "ωB97M-V": 1.32}, {"member": "In(CH₃)₃(g) + H* → In(CH₃)₂* + CH₄(g)", "note": "Other bonds changed too, so its value isn't this step's."}, {"member": "Mg(C₅H₅)₂(g) + H* → MgC₅H₅* + C₅H₆(g)", "note": "Its own record lists a doubt.", "r²SCAN+rVV10": 1.4, "HSE06-D3(BJ)": 1.29, "rev-vdW-DF2": 1.21, "RPBE": 1.46, "ωB97M-V": 1.64}, {"member": "SiH₂Cl₂(g) + H* → SiH₂Cl* + HCl(g)", "note": "Its own record lists a doubt. Its largest rise ends at a product far above its lowest. Its barrier is out of a deeper well, in which a ligand has passed to the surface.", "r²SCAN+rVV10": 1.06, "HSE06-D3(BJ)": 1.06, "rev-vdW-DF2": 0.99, "RPBE": 1.12, "ωB97M-V": 1.32}, {"member": "SiH₄(g) + H* → SiH₃* + H₂(g)", "note": "Only a part of the step has a saddle."}, {"member": "Zn(C₂H₅)₂(g) + H* → ZnC₂H₅* + C₂H₆(g)", "note": "No path was found."}], "agreement": {"margin": 0.03, "all methods but RPBE": {"on_each_member's_sign": {"agree": 5, "disagree": 0}, "on_each_pair's_order": {"agree": 8, "disagree": 1, "too_close_to_tell": 1}}, "all methods": {"on_each_member's_sign": {"agree": 5, "disagree": 0}, "on_each_pair's_order": {"agree": 8, "disagree": 1, "too_close_to_tell": 1}}, "HSE06-D3(BJ) against r²SCAN+rVV10": {"on_each_member's_sign": {"agree": 5, "disagree": 0}, "on_each_pair's_order": {"agree": 9, "disagree": 1}, "mean_difference": -0.018, "mean_absolute_difference_as_percent_of_the_mean_size": 2.3, "mean_absolute_difference_in_changes_between_members_as_percent_of_their_mean_size": 17.9}, "rev-vdW-DF2 against r²SCAN+rVV10": {"on_each_member's_sign": {"agree": 5, "disagree": 0}, "on_each_pair's_order": {"agree": 9, "disagree": 0, "too_close_to_tell": 1}, "mean_difference": -0.114, "mean_absolute_difference_as_percent_of_the_mean_size": 8.9, "mean_absolute_difference_in_changes_between_members_as_percent_of_their_mean_size": 24.7}, "ωB97M-V against r²SCAN+rVV10": {"on_each_member's_sign": {"agree": 5, "disagree": 0}, "on_each_pair's_order": {"agree": 9, "disagree": 0, "too_close_to_tell": 1}, "mean_difference": 0.272, "mean_absolute_difference_as_percent_of_the_mean_size": 21.2, "mean_absolute_difference_in_changes_between_members_as_percent_of_their_mean_size": 18.5}, "RPBE against r²SCAN+rVV10": {"on_each_member's_sign": {"agree": 5, "disagree": 0}, "on_each_pair's_order": {"agree": 10, "disagree": 0}, "mean_difference": 0.016, "mean_absolute_difference_as_percent_of_the_mean_size": 5.6, "mean_absolute_difference_in_changes_between_members_as_percent_of_their_mean_size": 31.5}}}, {"quantity": "the largest rise on the whole way from the reactants to the products, any desorption included, in eV", "methods_and_checks": ["Plane-wave PAW DFT on slabs in the DFT code, with no zero-point terms. A learned potential proposed the structures, r²SCAN+rVV10 converged them, and any other method is a single point on those. This sort of step hasn't been checked against measurements. Where 17 of our saddles' energies from the gas were set against experiments, mostly for small molecules on silicon and metals, r²SCAN+rVV10 was off by 0.38 eV on average (70% of their mean size), and too low in 16. On the same structures the error was 0.30 eV (55%) in rev-vdW-DF2, 0.28 eV (51%) in RPBE. RPBE has no dispersion term, so can put a state that dispersion binds, as it does a large adsorbed molecule, far too high. The methods' agreement is therefore also counted without it."], "members": [{"member": "Al(CH₃)₃(g) + H* → Al(CH₃)₂* + CH₄(g)", "note": "Other bonds changed too, so its value isn't this step's."}, {"member": "AlCl₃(g) + H* → AlCl₂* + HCl(g)", "note": "Its own record lists a doubt. Its barrier is out of a deeper well, in which a ligand has passed to the surface.", "r²SCAN+rVV10": 2.07, "HSE06-D3(BJ)": 1.99, "rev-vdW-DF2": 1.77, "RPBE": 1.23, "ωB97M-V": 2.03}, {"member": "B(C₂H₅)₃(g) + H* → B(C₂H₅)₂* + C₂H₆(g)", "note": "Its value was withheld."}, {"member": "Ga(CH₃)₃(g) + H* → Ga(CH₃)₂* + CH₄(g)", "note": "Other bonds changed too, so its value isn't this step's."}, {"member": "GaCl₃(g) + H* → GaCl₂* + HCl(g)", "note": "Its own record lists a doubt.", "r²SCAN+rVV10": 1.62, "HSE06-D3(BJ)": 1.62, "rev-vdW-DF2": 1.49, "RPBE": 1.59, "ωB97M-V": 1.92}, {"member": "GeH₄(g) + H* → GeH₃* + H₂(g)", "r²SCAN+rVV10": 0.98, "HSE06-D3(BJ)": 1.01, "rev-vdW-DF2": 0.95, "RPBE": 1.08, "ωB97M-V": 1.32}, {"member": "In(CH₃)₃(g) + H* → In(CH₃)₂* + CH₄(g)", "note": "Other bonds changed too, so its value isn't this step's."}, {"member": "Mg(C₅H₅)₂(g) + H* → MgC₅H₅* + C₅H₆(g)", "note": "Its own record lists a doubt.", "HSE06-D3(BJ)": 1.96, "rev-vdW-DF2": 1.74, "RPBE": 1.81, "ωB97M-V": 2.14}, {"member": "SiH₂Cl₂(g) + H* → SiH₂Cl* + HCl(g)", "note": "Its own record lists a doubt. Its largest rise ends at a product far above its lowest. Its barrier is out of a deeper well, in which a ligand has passed to the surface.", "r²SCAN+rVV10": 1.63, "HSE06-D3(BJ)": 1.55, "rev-vdW-DF2": 1.42, "RPBE": 1.2, "ωB97M-V": 1.62}, {"member": "SiH₄(g) + H* → SiH₃* + H₂(g)", "note": "Its own record lists a doubt. One of its bonds parts where no saddle was located, so its value may be too low.", "r²SCAN+rVV10": 1.03, "HSE06-D3(BJ)": 1.06, "rev-vdW-DF2": 1.02, "RPBE": 1.11, "ωB97M-V": 1.4}, {"member": "Zn(C₂H₅)₂(g) + H* → ZnC₂H₅* + C₂H₆(g)", "note": "No path was found."}]}, {"quantity": "the saddle's energy from the gas, in eV", "methods_and_checks": ["Plane-wave PAW DFT on slabs in the DFT code, with no zero-point terms. A learned potential proposed the structures, r²SCAN+rVV10 converged them, and any other method is a single point on those. This sort of step hasn't been checked against measurements. Where 17 of our saddles' energies from the gas were set against experiments, mostly for small molecules on silicon and metals, r²SCAN+rVV10 was off by 0.38 eV on average (70% of their mean size), and too low in 16. On the same structures the error was 0.30 eV (55%) in rev-vdW-DF2, 0.28 eV (51%) in RPBE. RPBE has no dispersion term, so can put a state that dispersion binds, as it does a large adsorbed molecule, far too high. The methods' agreement is therefore also counted without it."], "members": [{"member": "Al(CH₃)₃(g) + H* → Al(CH₃)₂* + CH₄(g)", "note": "Its own record lists a doubt.", "r²SCAN+rVV10": 0.34, "HSE06-D3(BJ)": 0.25, "rev-vdW-DF2": 0.46, "RPBE": 1.46, "ωB97M-V": 0.6}, {"member": "AlCl₃(g) + H* → AlCl₂* + HCl(g)", "note": "Its own record lists a doubt. Its barrier is out of a deeper well, in which a ligand has passed to the surface.", "r²SCAN+rVV10": -0.7, "HSE06-D3(BJ)": -0.94, "rev-vdW-DF2": -0.53, "RPBE": 0.62, "ωB97M-V": -0.45}, {"member": "B(C₂H₅)₃(g) + H* → B(C₂H₅)₂* + C₂H₆(g)", "note": "Its value was withheld."}, {"member": "Ga(CH₃)₃(g) + H* → Ga(CH₃)₂* + CH₄(g)", "note": "Its own record lists a doubt.", "r²SCAN+rVV10": 0.96, "HSE06-D3(BJ)": 0.93, "rev-vdW-DF2": 0.98, "RPBE": 1.96}, {"member": "GaCl₃(g) + H* → GaCl₂* + HCl(g)", "note": "Its own record lists a doubt.", "r²SCAN+rVV10": -0.06, "HSE06-D3(BJ)": -0.2, "rev-vdW-DF2": 0.06, "RPBE": 1.07, "ωB97M-V": 0.28}, {"member": "GeH₄(g) + H* → GeH₃* + H₂(g)", "r²SCAN+rVV10": 0.32, "HSE06-D3(BJ)": 0.26, "rev-vdW-DF2": 0.38, "RPBE": 1.02, "ωB97M-V": 0.66}, {"member": "In(CH₃)₃(g) + H* → In(CH₃)₂* + CH₄(g)", "note": "Its own record lists a doubt.", "r²SCAN+rVV10": 0.69, "HSE06-D3(BJ)": 0.66, "rev-vdW-DF2": 0.76, "RPBE": 1.77}, {"member": "Mg(C₅H₅)₂(g) + H* → MgC₅H₅* + C₅H₆(g)", "note": "Its own record lists a doubt.", "r²SCAN+rVV10": 0.34, "HSE06-D3(BJ)": -0.02, "rev-vdW-DF2": 0.3, "RPBE": 1.81, "ωB97M-V": 0.48}, {"member": "SiH₂Cl₂(g) + H* → SiH₂Cl* + HCl(g)", "note": "Its own record lists a doubt. Its largest rise ends at a product far above its lowest. Its barrier is out of a deeper well, in which a ligand has passed to the surface.", "r²SCAN+rVV10": 0.17, "HSE06-D3(BJ)": 0.01, "rev-vdW-DF2": 0.24, "RPBE": 1.2, "ωB97M-V": 0.38}, {"member": "SiH₄(g) + H* → SiH₃* + H₂(g)", "note": "Only a part of the step has a saddle."}, {"member": "Zn(C₂H₅)₂(g) + H* → ZnC₂H₅* + C₂H₆(g)", "note": "No path was found."}], "agreement": {"margin": 0.03, "all methods but RPBE": {"on_each_member's_sign": {"agree": 5, "disagree": 1, "too_close_to_tell": 2}, "on_each_pair's_order": {"agree": 24, "disagree": 1, "too_close_to_tell": 3}}, "all methods": {"on_each_member's_sign": {"agree": 4, "disagree": 2, "too_close_to_tell": 2}, "on_each_pair's_order": {"agree": 21, "disagree": 6, "too_close_to_tell": 1}}, "HSE06-D3(BJ) against r²SCAN+rVV10": {"on_each_member's_sign": {"agree": 6, "disagree": 0, "too_close_to_tell": 2}, "on_each_pair's_order": {"agree": 24, "disagree": 0, "too_close_to_tell": 4}, "mean_difference": -0.139, "mean_absolute_difference_as_percent_of_the_mean_size": 31.0, "mean_absolute_difference_in_changes_between_members_as_percent_of_their_mean_size": 23.3}, "rev-vdW-DF2 against r²SCAN+rVV10": {"on_each_member's_sign": {"agree": 7, "disagree": 1}, "on_each_pair's_order": {"agree": 25, "disagree": 0, "too_close_to_tell": 3}, "mean_difference": 0.0737, "mean_absolute_difference_as_percent_of_the_mean_size": 18.7, "mean_absolute_difference_in_changes_between_members_as_percent_of_their_mean_size": 13.5}, "ωB97M-V against r²SCAN+rVV10": {"on_each_member's_sign": {"agree": 5, "disagree": 1}, "on_each_pair's_order": {"agree": 12, "disagree": 0, "too_close_to_tell": 3}, "mean_difference": 0.257, "mean_absolute_difference_as_percent_of_the_mean_size": 79.8, "mean_absolute_difference_in_changes_between_members_as_percent_of_their_mean_size": 21.4}, "RPBE against r²SCAN+rVV10": {"on_each_member's_sign": {"agree": 6, "disagree": 2}, "on_each_pair's_order": {"agree": 22, "disagree": 3, "too_close_to_tell": 3}, "mean_difference": 1.11, "mean_absolute_difference_as_percent_of_the_mean_size": 247.2, "mean_absolute_difference_in_changes_between_members_as_percent_of_their_mean_size": 46.1}}}, {"quantity": "the reaction energy, in eV", "methods_and_checks": ["Plane-wave PAW DFT on slabs in the DFT code, with no zero-point terms. A learned potential proposed the structures, r²SCAN+rVV10 converged them, and any other method is a single point on those. This sort of step hasn't been checked against measurements. Where 17 of our saddles' energies from the gas were set against experiments, mostly for small molecules on silicon and metals, r²SCAN+rVV10 was off by 0.38 eV on average (70% of their mean size), and too low in 16. On the same structures the error was 0.30 eV (55%) in rev-vdW-DF2, 0.28 eV (51%) in RPBE. RPBE has no dispersion term, so can put a state that dispersion binds, as it does a large adsorbed molecule, far too high. The methods' agreement is therefore also counted without it."], "members": [{"member": "Al(CH₃)₃(g) + H* → Al(CH₃)₂* + CH₄(g)", "note": "Its own record lists a doubt.", "r²SCAN+rVV10": -1.41, "HSE06-D3(BJ)": -1.6, "rev-vdW-DF2": -1.26, "RPBE": -0.62, "ωB97M-V": -1.36}, {"member": "AlCl₃(g) + H* → AlCl₂* + HCl(g)", "note": "Its own record lists a doubt. Its barrier is out of a deeper well, in which a ligand has passed to the surface.", "r²SCAN+rVV10": 0.03, "HSE06-D3(BJ)": -0.27, "rev-vdW-DF2": 0.04, "RPBE": 0.6, "ωB97M-V": 0.02}, {"member": "B(C₂H₅)₃(g) + H* → B(C₂H₅)₂* + C₂H₆(g)", "note": "Its own record lists a doubt.", "r²SCAN+rVV10": -0.69, "HSE06-D3(BJ)": -0.8, "rev-vdW-DF2": -0.52, "RPBE": 0.38, "ωB97M-V": -0.77}, {"member": "Ga(CH₃)₃(g) + H* → Ga(CH₃)₂* + CH₄(g)", "note": "Other bonds changed too, so its value isn't this step's."}, {"member": "GaCl₃(g) + H* → GaCl₂* + HCl(g)", "note": "Its own record lists a doubt.", "r²SCAN+rVV10": -0.95, "HSE06-D3(BJ)": -1.17, "rev-vdW-DF2": -0.9, "RPBE": -0.26, "ωB97M-V": -0.95}, {"member": "GeH₄(g) + H* → GeH₃* + H₂(g)", "r²SCAN+rVV10": -0.43, "HSE06-D3(BJ)": -0.54, "rev-vdW-DF2": -0.43, "RPBE": 0.03, "ωB97M-V": -0.39}, {"member": "In(CH₃)₃(g) + H* → In(CH₃)₂* + CH₄(g)", "note": "Other bonds changed too, so its value isn't this step's."}, {"member": "Mg(C₅H₅)₂(g) + H* → MgC₅H₅* + C₅H₆(g)", "note": "Its own record says why its value may be off, so it's left out here."}, {"member": "SiH₂Cl₂(g) + H* → SiH₂Cl* + HCl(g)", "note": "Its own record lists a doubt. Its largest rise ends at a product far above its lowest. Its barrier is out of a deeper well, in which a ligand has passed to the surface.", "r²SCAN+rVV10": 0.07, "HSE06-D3(BJ)": -0.17, "rev-vdW-DF2": 0.09, "RPBE": 0.66, "ωB97M-V": -0.02}, {"member": "SiH₄(g) + H* → SiH₃* + H₂(g)", "note": "Its own record lists a doubt.", "r²SCAN+rVV10": -0.16, "HSE06-D3(BJ)": -0.28, "rev-vdW-DF2": -0.18, "RPBE": 0.15, "ωB97M-V": -0.15}, {"member": "Zn(C₂H₅)₂(g) + H* → ZnC₂H₅* + C₂H₆(g)", "r²SCAN+rVV10": -1.05, "HSE06-D3(BJ)": -1.2, "rev-vdW-DF2": -1.02, "RPBE": -0.8, "ωB97M-V": -1.05}], "agreement": {"margin": 0.03, "all methods but RPBE": {"on_each_member's_sign": {"agree": 6, "disagree": 2}, "on_each_pair's_order": {"agree": 25, "disagree": 1, "too_close_to_tell": 2}}, "all methods": {"on_each_member's_sign": {"agree": 3, "disagree": 4, "too_close_to_tell": 1}, "on_each_pair's_order": {"agree": 22, "disagree": 4, "too_close_to_tell": 2}}, "HSE06-D3(BJ) against r²SCAN+rVV10": {"on_each_member's_sign": {"agree": 6, "disagree": 1, "too_close_to_tell": 1}, "on_each_pair's_order": {"agree": 26, "disagree": 0, "too_close_to_tell": 2}, "mean_difference": -0.18, "mean_absolute_difference_as_percent_of_the_mean_size": 30.1, "mean_absolute_difference_in_changes_between_members_as_percent_of_their_mean_size": 12.6}, "rev-vdW-DF2 against r²SCAN+rVV10": {"on_each_member's_sign": {"agree": 7, "disagree": 0, "too_close_to_tell": 1}, "on_each_pair's_order": {"agree": 28, "disagree": 0}, "mean_difference": 0.0512, "mean_absolute_difference_as_percent_of_the_mean_size": 9.4, "mean_absolute_difference_in_changes_between_members_as_percent_of_their_mean_size": 12.0}, "ωB97M-V against r²SCAN+rVV10": {"on_each_member's_sign": {"agree": 6, "disagree": 0, "too_close_to_tell": 2}, "on_each_pair's_order": {"agree": 27, "disagree": 1}, "mean_difference": -0.01, "mean_absolute_difference_as_percent_of_the_mean_size": 5.8, "mean_absolute_difference_in_changes_between_members_as_percent_of_their_mean_size": 8.9}, "RPBE against r²SCAN+rVV10": {"on_each_member's_sign": {"agree": 4, "disagree": 2, "too_close_to_tell": 2}, "on_each_pair's_order": {"agree": 25, "disagree": 3}, "mean_difference": 0.591, "mean_absolute_difference_as_percent_of_the_mean_size": 98.7, "mean_absolute_difference_in_changes_between_members_as_percent_of_their_mean_size": 48.1}}}, {"quantity": "the adsorption energy, in eV", "methods_and_checks": ["Plane-wave PAW DFT on slabs in the DFT code, with no zero-point terms. A learned potential proposed the structures, r²SCAN+rVV10 converged them, and any other method is a single point on those. This sort of step hasn't been checked against measurements. Where 17 of our saddles' energies from the gas were set against experiments, mostly for small molecules on silicon and metals, r²SCAN+rVV10 was off by 0.38 eV on average (70% of their mean size), and too low in 16. On the same structures the error was 0.30 eV (55%) in rev-vdW-DF2, 0.28 eV (51%) in RPBE. RPBE has no dispersion term, so can put a state that dispersion binds, as it does a large adsorbed molecule, far too high. The methods' agreement is therefore also counted without it."], "members": [{"member": "AlCl₃(g) + H* → AlCl₂* + HCl(g)", "note": "Its own record lists a doubt. Its barrier is out of a deeper well, in which a ligand has passed to the surface.", "r²SCAN+rVV10": -1.65, "HSE06-D3(BJ)": -1.84, "rev-vdW-DF2": -1.44, "RPBE": -0.57, "ωB97M-V": -1.65}, {"member": "B(C₂H₅)₃(g) + H* → B(C₂H₅)₂* + C₂H₆(g)", "note": "Its own record lists a doubt.", "r²SCAN+rVV10": -0.68, "HSE06-D3(BJ)": -0.8, "rev-vdW-DF2": -0.57, "RPBE": 0.46, "ωB97M-V": -0.79}, {"member": "GaCl₃(g) + H* → GaCl₂* + HCl(g)", "note": "Its own record lists a doubt.", "r²SCAN+rVV10": -1.68, "HSE06-D3(BJ)": -1.83, "rev-vdW-DF2": -1.43, "RPBE": -0.52, "ωB97M-V": -1.63}, {"member": "GeH₄(g) + H* → GeH₃* + H₂(g)", "r²SCAN+rVV10": -0.66, "HSE06-D3(BJ)": -0.75, "rev-vdW-DF2": -0.57, "RPBE": -0.06, "ωB97M-V": -0.67}, {"member": "Mg(C₅H₅)₂(g) + H* → MgC₅H₅* + C₅H₆(g)", "note": "Its own record lists a doubt.", "r²SCAN+rVV10": -1.06, "HSE06-D3(BJ)": -1.31, "rev-vdW-DF2": -0.91, "RPBE": 0.44, "ωB97M-V": -1.16}, {"member": "SiH₂Cl₂(g) + H* → SiH₂Cl* + HCl(g)", "note": "Its own record lists a doubt. Its largest rise ends at a product far above its lowest. Its barrier is out of a deeper well, in which a ligand has passed to the surface.", "r²SCAN+rVV10": -0.71, "HSE06-D3(BJ)": -0.84, "rev-vdW-DF2": -0.6, "RPBE": 0.11, "ωB97M-V": -0.8}, {"member": "SiH₄(g) + H* → SiH₃* + H₂(g)", "note": "Its own record lists a doubt.", "r²SCAN+rVV10": -0.62, "HSE06-D3(BJ)": -0.7, "rev-vdW-DF2": -0.54, "RPBE": -0.03, "ωB97M-V": -0.63}, {"member": "Zn(C₂H₅)₂(g) + H* → ZnC₂H₅* + C₂H₆(g)", "r²SCAN+rVV10": -1.16, "HSE06-D3(BJ)": -1.27, "rev-vdW-DF2": -0.88, "RPBE": 0.2, "ωB97M-V": -1.11}], "agreement": {"margin": 0.03, "all methods but RPBE": {"on_each_member's_sign": {"agree": 8, "disagree": 0}, "on_each_pair's_order": {"agree": 21, "disagree": 1, "too_close_to_tell": 6}}, "all methods": {"on_each_member's_sign": {"agree": 3, "disagree": 4, "too_close_to_tell": 1}, "on_each_pair's_order": {"agree": 13, "disagree": 11, "too_close_to_tell": 4}}, "HSE06-D3(BJ) against r²SCAN+rVV10": {"on_each_member's_sign": {"agree": 8, "disagree": 0}, "on_each_pair's_order": {"agree": 24, "disagree": 1, "too_close_to_tell": 3}, "mean_difference": -0.14, "mean_absolute_difference_as_percent_of_the_mean_size": 13.6, "mean_absolute_difference_in_changes_between_members_as_percent_of_their_mean_size": 12.9}, "rev-vdW-DF2 against r²SCAN+rVV10": {"on_each_member's_sign": {"agree": 8, "disagree": 0}, "on_each_pair's_order": {"agree": 21, "disagree": 0, "too_close_to_tell": 7}, "mean_difference": 0.16, "mean_absolute_difference_as_percent_of_the_mean_size": 15.6, "mean_absolute_difference_in_changes_between_members_as_percent_of_their_mean_size": 17.9}, "ωB97M-V against r²SCAN+rVV10": {"on_each_member's_sign": {"agree": 8, "disagree": 0}, "on_each_pair's_order": {"agree": 24, "disagree": 1, "too_close_to_tell": 3}, "mean_difference": -0.0275, "mean_absolute_difference_as_percent_of_the_mean_size": 5.1, "mean_absolute_difference_in_changes_between_members_as_percent_of_their_mean_size": 15.1}, "RPBE against r²SCAN+rVV10": {"on_each_member's_sign": {"agree": 3, "disagree": 4, "too_close_to_tell": 1}, "on_each_pair's_order": {"agree": 14, "disagree": 9, "too_close_to_tell": 5}, "mean_difference": 1.03, "mean_absolute_difference_as_percent_of_the_mean_size": 100.4, "mean_absolute_difference_in_changes_between_members_as_percent_of_their_mean_size": 79.4}}}]}